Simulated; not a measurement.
{"formula": "NiPd14Au", "space_group": "Amm2", "property": "electric field gradients and quadrupole couplings", "method": {"name": "r²SCAN", "program": "our DFT code", "known_error": "These runs use our DFT code's usual PAW data, as the ground state did."}, "notes": ["The gradients are for atoms at rest. Vzz is the tensor's principal value of largest size. A coupling is the size of eQVzz/h, for the isotope's tabulated quadrupole moment Q (Stone, IAEA, INDC(NDS)-0833, 2021). A site's number counts its element's sites in the structure's order.", "Spin–orbit coupling is left out, which can move the gradients at and beside Au. In our tests it moved some heavy elements' by next to nothing, and Bi's in Bi₂Se₃ by over half.", "The gradients are those of the magnetic state, whose order, uneven filling of the orbitals or slight distortion can give a site a gradient or an asymmetry that the structure's symmetry forbids. Where it makes a site's atoms differ, the largest is given. An NQR line leaves out the hyperfine field of that order, which would split it.", "The remaining notes are on the crystal's structure and ground state.", "r²SCAN can give a metal moments that are too large, or that the real one lacks, and can choose the wrong order."], "structure": {"cell": {"a": 9.094, "b": 5.509, "c": 9.551}, "sites": [["Ni", "2a", 0, 0, 0], ["Pd", "2b", 0.5, 0, 0.1729], ["Pd", "2b", 0.5, 0, 0.6732], ["Pd", "4c", 0.2467, 0, 0.8406], ["Pd", "4c", 0.2522, 0, 0.3389], ["Pd", "4d", 0, 0.2499, 0.2554], ["Pd", "4e", 0.5, 0.2492, 0.9234], ["Pd", "8f", 0.2481, 0.247, 0.0892], ["Au", "2a", 0, 0, 0.5047]], "relaxed_in": "r²SCAN", "starting_structure": "a calculated one from the Alexandria database"}, "values": {"sites": {"Ni": {"Vzz_1e21_V_per_m2": 0.6, "asymmetry": 0.44, "isotope": "61Ni", "quadrupole_coupling_size_MHz": 2.36, "highest_NQR_line_MHz": 1.22}, "Pd1": {"Vzz_1e21_V_per_m2": -0.8, "asymmetry": 0.05, "isotope": "105Pd", "quadrupole_coupling_size_MHz": 12.8, "highest_NQR_line_MHz": 3.83}, "Pd2": {"Vzz_1e21_V_per_m2": -0.58, "asymmetry": 0.24, "isotope": "105Pd", "quadrupole_coupling_size_MHz": 9.19, "highest_NQR_line_MHz": 2.72}, "Pd3": {"Vzz_1e21_V_per_m2": -1.37, "asymmetry": 0.32, "isotope": "105Pd", "quadrupole_coupling_size_MHz": 21.9, "highest_NQR_line_MHz": 6.43}, "Pd4": {"Vzz_1e21_V_per_m2": -2.22, "asymmetry": 0.15, "isotope": "105Pd", "quadrupole_coupling_size_MHz": 35.4, "highest_NQR_line_MHz": 10.6}, "Pd5": {"Vzz_1e21_V_per_m2": -2.65, "asymmetry": 0.67, "isotope": "105Pd", "quadrupole_coupling_size_MHz": 42.2, "highest_NQR_line_MHz": 11.8}, "Pd6": {"Vzz_1e21_V_per_m2": -0.77, "asymmetry": 0.54, "isotope": "105Pd", "quadrupole_coupling_size_MHz": 12.3, "highest_NQR_line_MHz": 3.52}, "Pd7": {"Vzz_1e21_V_per_m2": -1.84, "asymmetry": 0.52, "isotope": "105Pd", "quadrupole_coupling_size_MHz": 29.3, "highest_NQR_line_MHz": 8.38}, "Au": {"Vzz_1e21_V_per_m2": 5.15, "asymmetry": 0.61, "Vzz_axis": "along b (towards a neighbouring Ni)", "isotope": "197Au", "quadrupole_coupling_size_MHz": 68.2, "highest_NQR_line_MHz": 36.1}}}, "ground_state": {"method": "r²SCAN", "program": "our DFT code", "energy_above_hull_meV_per_atom": 29, "magnetic_order": "ferromagnetic"}, "notes_on_the_results": {"notes": ["The gradient at Pd1, Pd2, Pd3, Pd4, Pd5, Pd6 and Pd7 is what is left of large parts that cancel. In our repeats of gradients over 0.3 × 10²¹ V/m² that passed our other checks, our DFT code's and VASP's sizes differed by over a quarter at 3 of 36 sites of Pd.", "The gradient at Au is less sure than the known error says. Those of linear gold(I) were 11 to 38% too small, and those of square-planar gold(III) up to 1.9 mm/s off, most of all where the measured one is near zero.", "The gradient at Ni is less sure than the known error says. In our repeats of gradients over 0.3 × 10²¹ V/m² that passed our other checks, our DFT code's and VASP's sizes differed by over a quarter at 17 of 48 sites of Ni, against 4% of the sites of most other elements.", "At Ni, Pd1, Pd2, Pd3, Pd4, Pd5, Pd6 and Pd7, a coarser mesh of k-points may change the gradient by up to a quarter, or by 0.04 × 10²¹ V/m² where it is small."]}, "run_times": {"this_property": ["Our DFT code, r²SCAN single point with electric field gradients (16 atoms, 768 k-points, spin-polarised): 9.6 min on 16 vCPUs (Intel Xeon).", "Our DFT code, r²SCAN single point with electric field gradients on a coarser k-mesh as a check (16 atoms, 384 k-points, spin-polarised): 4.2 min on 16 vCPUs (Intel Xeon).", "Together these used 3.7 vCPU-hours."]}}